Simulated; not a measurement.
{"formula": "BaIn3Ga", "space_group": "I4mm", "property": "relaxed structure and formation energy", "method": {"name": "r²SCAN", "program": "dft", "known_error": "On alloys and other crystals with few anions or none in our tests, it missed measured formation enthalpies by 0.05 eV per atom and volumes by 1.5% on average. Its competing phases and elements may have used any of our builds. Put on one zero, their energies agreed within 0.13 meV per atom in nine of ten, but about one magnetic run in fifty ended in another state."}, "notes": ["A learned potential took the relaxation's first steps, and DFT finished it. No distortion of lower symmetry was looked for, except any that an order of spins or orbitals brings, so the crystal may be unstable against one.", "The hull is built from a list of measured and predicted phases of these elements, in the same method. Most of those were relaxed by a learned potential and then loosely by DFT, which in a few left the potential's cell as it was.", "The states at the Fermi level are averaged over about 0.1 eV.", "A label such as In1 counts that element's sites, in the structure's order.", "The formation energy is relative to bcc Ba, tetragonal In and α-Ga."], "structure": {"cell": {"a": 4.898, "c": 11.709}, "sites": [["Ba", "2a", 0, 0, 0], ["In", "2a", 0, 0, 0.3865], ["In", "4b", 0, 0.5, 0.2424], ["Ga", "2a", 0, 0, 0.6168]], "relaxed_in": "r²SCAN", "before_relaxation": {"source": "a calculated one from the Alexandria database", "space_group": "I4mm", "cell": {"a": 4.914, "c": 11.984}, "sites": [["Ba", "2a", 0, 0, 0], ["In", "2a", 0, 0, 0.3877], ["In", "4b", 0, 0.5, 0.2425], ["Ga", "2a", 0, 0, 0.6168]]}}, "values": {"formation_energy_eV_per_atom": -0.504, "energy_above_hull_meV_per_atom": 8, "cohesive_energy_eV_per_atom": 2.92, "band_gap_eV": 0.0, "states_at_fermi_level_per_eV_per_atom": 0.19, "unenhanced_sommerfeld_coefficient_mJ_per_K2_per_mol_of_atoms": 0.45, "density_g_per_cm3": 6.52, "volume_Å3_per_atom": 28.09, "magnetic_order": "none", "dimensions_of_bonding": 3, "is_polar": true, "nearest_neighbours_Å": {"In–Ga": 2.7, "Ba–In": 3.71}, "neighbours": {"Ba": "12 In (4 at 3.71, 4 at 3.75 and 4 at 3.88 Å) and 4 Ga at 3.72 Å", "In1": "1 Ga at 2.70 Å, 4 In at 2.97 Å and 4 Ba at 3.71 Å", "In2": "2 Ga at 2.86 Å, 6 In (2 at 2.97 and 4 at 3.46 Å) and 4 Ba (2 at 3.75 and 2 at 3.88 Å) [distorted cuboctahedron]", "Ga": "5 In (1 at 2.70 and 4 at 2.86 Å) and 4 Ba at 3.72 Å"}, "lowest_mixture_of_other_formulas": [{"formula": "BaIn4", "space_group": "I4/mmm", "share_of_atoms": 0.75, "formation_energy_eV_per_atom": -0.513, "structure_is_from": "the Materials Project"}, {"formula": "BaGa4", "space_group": "I4/mmm", "share_of_atoms": 0.25, "formation_energy_eV_per_atom": -0.509, "structure_is_from": "the Materials Project"}], "energy_above_that_mixture_meV_per_atom": 8}, "notes_on_the_results": {"notes": ["Another structure of this formula, one built by analogy with a form of BaCd₃Ga, in space group Cmcm, lies 2 meV per atom below the crystal, which counts as a tie, and has nearly the same volume.", "The relaxed crystal is itself among the listed phases, one from Alexandria.", "No moments survive from a start with parallel spins.", "Its electrons could fill whole bands, but these overlap the next by at least 0.90 eV."]}, "run_times": {"relaxation_and_ground_state": ["The learned potential PET-MAD, first guess at the structure, which DFT may not use (5 atoms): 11 s on 4 vCPUs (AMD EPYC).", "r²SCAN single point, 4 runs (5 atoms): from 11 s (243 k-points, light settings) to 17 s (243 k-points, spin-polarised, light settings) on 4 vCPUs (Intel Xeon), summing to 56 s.", "r²SCAN relaxation, 2 runs (5 atoms): 17 s (256 k-points, 5 steps) and 30 s (600 k-points, 4 steps) on 4 vCPUs (Intel Xeon).", "r²SCAN single point with band energies (5 atoms, 400 k-points, bands at 153 k-points): 37 s on 4 vCPUs (Intel Xeon).", "Together these used 10 vCPU-minutes."]}}